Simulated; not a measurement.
{"formula": "MgGa3Sn", "space_group": "Pmmn", "property": "optical response and colour of a metal", "method": {"name": "r²SCAN", "program": "dft", "known_error": "In our tests on 21 metals, its reflectance near 633 nm missed the measured one by 4 percentage points in the median, but by 19 to 28 in copper, TiN and AuAl₂, and in an earlier test by 38 in VN."}, "notes": ["The spectrum is that of independent particles, without local fields or spin–orbit coupling. The free electrons' damping isn't calculated, but taken as 0.1 eV. The transitions between bands are smeared by 0.1 eV, and their lifetimes, which would smooth peaks and dips, are left out.", "A reflectance is a flat surface's at normal incidence, and the colour is that of its mirror reflection in daylight. They and ε are means over polarisations. The film is free-standing and has that mean ε, and the sunlight is AM1.5G. The sphere is far smaller than the wavelength, and a value for a range is a mean over photon energy. The dip is the lowest clear local minimum from 390 to 750 nm, and its place is only rough.", "The lowest plasmon is taken as the first energy at which ε₁ rises through zero with an ε₂ under 2, or under 5 if that zero is sharp. The strongest peak of energy loss can lie far higher. Over 8 eV ε₁ often grazes zero, so the plasmon can be many eV wide, and another zero could have counted. Its energy hasn't been tested against measurement.", "The remaining notes are on the crystal's structure and ground state.", "r²SCAN puts grey tin, the reference for Sn, about 0.1 eV per atom too far below white tin, the metal (against the real difference in Mehl et al., arXiv:2010.07168). So a metal's formation energy can be about 0.1 eV too high for each Sn atom, as our fit to measured intermetallics also finds, with a wide scatter. That changes its energy above the hull only where elemental Sn is a competing phase."], "caution": "The crystal's structure or ground state is in some doubt; see the notes after the results.", "values": {"unscreened_plasma_energy_of_free_electrons_eV": 6.97, "least_unscreened_plasma_energy_over_polarisations_eV": 6.74, "polarisation_of_plasmon_and_onset": "none, as they are those of the mean ε", "lowest_plasmon_eV": 13.38, "interband_onset_eV": null, "reflectance_percent": {"450 nm": 83, "550 nm": 81, "633 nm": 78, "650 nm": 78}, "permittivity_at_633_nm": {"ε1": -31, "ε2": 33}, "dip_in_reflectance": {"wavelength_nm": 710, "reflectance_percent": 78}, "interband_ε2": {"0.5 eV": 177, "0.75 eV": 95, "1 eV": 72, "1.25 eV": 60, "1.5 eV": 49, "2 eV": 32, "3 eV": 11, "5 eV": 2.1}, "plasmonic_quality_−ε1/ε2_at_633_nm": 0.94, "colour_CIELAB": {"L*": 92, "a*": -1, "b*": -1, "C*": 2}, "sunlight_absorbed_by_an_opaque_piece_percent": 19, "daylight_through_a_10_nm_film_percent": 10, "width_of_hyperbolic_range_eV": 0.0, "absorption_of_a_small_sphere_in_water_um2_per_um3": {"400 to 700 nm": 5.3, "700 to 1350 nm": 2.0}, "mean_interband_ε2_from_800_to_2500_nm": 82}, "structure": {"origin_choice": 2, "cell": {"a": 4.06, "b": 6.499, "c": 7.944}, "sites": [["Mg", "2a", 0.25, 0.25, 0.1623], ["Ga", "2b", 0.25, 0.75, 0.0909], ["Ga", "4e", 0.25, 0.0444, 0.7616], ["Sn", "2b", 0.25, 0.75, 0.4933]], "relaxed_in": "r²SCAN", "starting_structure": "a calculated one from the Alexandria database"}, "ground_state": {"method": "r²SCAN", "program": "dft", "energy_above_hull_meV_per_atom": 183, "magnetic_order": "none"}, "notes_on_the_results": {"notes": ["The free electrons' plasma energy is 6.97 eV (7.1 along a, 6.7 along b and 7.1 along c). With the transitions between bands, the lowest plasmon lies at 13.38 eV, where the mean ε₁ rises through zero and ε₂, with the free electrons' part, is 0.10.", "The mean ε₂ of the transitions between bands is already over 1 at 0.3 eV, the lowest energy that is looked at, so no onset is given. A clear window, in which it stays under 1 just above the plasmon, is looked for only where the plasmon lies under 5 eV.", "At 633 nm, by axis, ε is −4.9 + 36i along a, −44 + 35i along b and −43 + 27i along c. Depending on the polarisation, it reflects 65% along a, 84% along b and 86% along c, a contrast of 21 points.", "The absorption of a small sphere of it in water has no strong, clear peak between 0.5 and 5 eV, but rises to 55 μm² per μm³ by 5 eV. The sphere's plasmon needs ε₁ near −3.5 and a small ε₂.", "The remaining notes are on the crystal's structure and ground state.", "The crystal's relaxation moved far from the starting structure."]}, "run_times": {"this_property": ["r²SCAN single point with independent-particle optics (10 atoms, 280 k-points, 140-point k-mesh for the optics, 126 bands, k·p interpolation between the k-points): 2.5 min on 4 vCPUs (Intel Xeon)."]}}